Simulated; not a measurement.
{"formula": "PdSn(BO3)2", "space_group": "P-1", "property": "electric field gradients and quadrupole couplings", "method": {"name": "r²SCAN", "program": "dft", "known_error": "In our tests on 74 crystals, 83 quadrupole couplings of various elements lay typically 10% from the measured ones, and within 25% four times in five, though small ones can be far off."}, "notes": ["The gradients are for atoms at rest. Vzz is the tensor's principal value of largest size. A coupling is the size of eQVzz/h, for the isotope's tabulated quadrupole moment Q (Stone, IAEA, INDC(NDS)-0833, 2021). A site's number counts its element's sites in the structure's order.", "Spin–orbit coupling is left out, which can move the gradients at and beside Sn. In our tests it moved some heavy elements' by next to nothing, and Bi's in Bi₂Se₃ by over half.", "The remaining notes are on the crystal's structure and ground state.", "In our tests on compounds of Rh, Ir, Pd, Pt or Au with oxygen or a halogen, the gap in r²SCAN was typically 30 to 50% narrower than HSE06's, which may itself be too wide."], "values": {"sites": {"Pd": {"Vzz_1e21_V_per_m2": null}, "Sn": {"Vzz_1e21_V_per_m2": -16.7, "asymmetry": 0.27}, "B": {"Vzz_1e21_V_per_m2": 2.68, "asymmetry": 0.21, "Vzz_axis": "at 88° to its shortest bond (to O)", "isotope": "11B", "quadrupole_coupling_size_MHz": 2.63, "highest_NQR_line_MHz": 1.33}, "O1": {"Vzz_1e21_V_per_m2": -11.0, "asymmetry": 0.07, "isotope": "17O", "quadrupole_coupling_size_MHz": 6.81, "highest_NQR_line_MHz": 2.04}, "O2": {"Vzz_1e21_V_per_m2": -9.74, "asymmetry": 0.14, "isotope": "17O", "quadrupole_coupling_size_MHz": 6.03, "highest_NQR_line_MHz": 1.8}, "O3": {"Vzz_1e21_V_per_m2": 9.0, "asymmetry": 0.73, "isotope": "17O", "quadrupole_coupling_size_MHz": 5.57, "highest_NQR_line_MHz": 1.54}}}, "structure": {"cell": {"a": 4.723, "b": 4.782, "c": 5.529, "alpha": 87.88, "beta": 69.9, "gamma": 64.75}, "sites": [["Pd", "1a", 0, 0, 0], ["Sn", "1g", 0, 0.5, 0.5], ["B", "2i", 0.4534, 0.8046, 0.2671], ["O", "2i", 0.2033, 0.0855, 0.2459], ["O", "2i", 0.2438, 0.2128, 0.736], ["O", "2i", 0.4099, 0.5434, 0.2913]], "relaxed_in": "r²SCAN", "starting_structure": "a calculated one from the Alexandria database"}, "ground_state": {"method": "r²SCAN", "program": "dft", "energy_above_hull_meV_per_atom": 86, "magnetic_order": "none"}, "notes_on_the_results": {"notes": ["In 10²¹ V/m², Vzz comes out as −32.0 (asymmetry 0.08) at Pd. That isn't given as a value, since it's what is left of large parts that cancel, on which our codes have disagreed.", "By Löwdin's projections, B's p orbital along the axis of Vzz holds 0.51 electrons, and the two across it 0.63 each on average. These counts move charge from anions to cations, so they compare only between sites with like neighbours, and to about 0.03 electron. In our tests an imbalance of under 0.2 electron followed the gradient poorly."]}, "run_times": {"this_property": ["r²SCAN single point with electric field gradients (10 atoms, 384 k-points): 7 s on 16 vCPUs (AMD EPYC).", "r²SCAN single point (10 atoms, 384 k-points): 9 s on 16 vCPUs (AMD EPYC).", "Together these used 4.3 vCPU-minutes."]}}